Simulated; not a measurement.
{"compound": "Mo2O2Cl8", "formula": "Cl8Mo2O2", "g_per_mol": 507.5, "ligands_with_charges_guessed_from_their_bond_lengths": {"O": "[O-2], bound by 1 O", "Cl": "[Cl-], bound 6 by 1 Cl, 2 by 1 Cl to 2 metal atoms"}, "crystal": "The start is a measured structure (Taylor and Waugh, 1980, Journal of the Chemical Society. Dalton Transactions, Inorganic Chemistry (1972-) 1980 2006; COD 4031498). As it's used here, it's in P-1 and is made of molecules, with 1 Cl8Mo2O2 in a primitive cell.", "method": "Plane-wave PAW DFT in VASP 6.6.1, at 520 eV, without spin–orbit coupling. rev-vdW-DF2 relaxed the crystal, with its cell and in its starting symmetry unless a mode at Γ proved clearly unstable, and the free molecule. r²SCAN-D4, r²SCAN+rVV10 and, in all but the dearest crystals, PBE0-D4 are single points on those structures. The compound is taken to stay this crystal and to evaporate whole: melting, other crystal forms, the loss of a ligand and decomposition weren't calculated, so a value doesn't show that it can be sublimed. Each molecule is in a cube that keeps it over 9 Å from its images, with a dipole correction. The crystal's k-mesh is 3×2×3 for its energies, in a primitive cell of 6.1×7.2×6.9 Å. PBE0's exact exchange is cut off at 7 Å in both phases. No other size of molecule was tried in the vapour. Every method shares rev-vdW-DF2's harmonic vibrations. The crystal has no thermal expansion or disorder, which overstates the entropy of sublimation and the pressure. The gas is ideal, with one conformer and any mirror image. Above its melting point the real pressure is the liquid's, which is lower. The vibrations come from finite differences, of 0.015 Å in the gas and 0.015 Å in the crystal, in a cell of 60 atoms at one k-point, with Phonopy and no dipole–dipole correction. Imaginary modes count as real, and none as under 8 cm⁻¹. The crystal was relaxed in 4 runs, each on fresh plane waves, and the last strained its cell by 0.5% at most.", "known_errors": ["In a check against measurements, rev-vdW-DF2 met our marks for enthalpies and temperatures, but missed our mark for changes between like compounds. They're mostly halides, carbonyls, cyclopentadienyls and β-diketonates, with no amide or alkoxide. Some vibrations, single points and gases' shapes were redone after its first scores.", "On 69 measured crystals the enthalpy's mean error was 13% in rev-vdW-DF2, 13% in r²SCAN-D4, 19% in r²SCAN+rVV10 and 11% in PBE0-D4, with biases of +8%, +3%, +17% and +3%. Part of that is the measurements', as two of one compound differ by 13% on average, in the 39 that have several. In rev-vdW-DF2 the change between 92 like pairs was off by 14 kJ/mol (81% of its mean size), with the right sign in 40 of the 53 changes of 10 kJ/mol or more.", "On 29, the kelvins at which a measured pressure is reached were off by 8%, 12%, 8% and 12%, in that order of methods, and the pressures by a mean 1.0, 1.6, 1.0 and 1.7 powers of ten. For the 16 metal-organics, hypothetical packings included, log10 of the calculated pressure over the measured one averaged +1.2, +1.9, +0.1 and +2.4, and 9 M(acac)3's entropies of sublimation were 12 to 20% too high, which r²SCAN+rVV10's high enthalpies offset.", "Hypothetical packings were off by 24% in 25 enthalpies and 15% in 6 temperatures, in rev-vdW-DF2. The worst temperature, ZrBr4's, was off by -44%.", "A second DFT program, our DFT code, repeated 44 early crystals' static energies on the same structures. It differed by a mean 1.5% in r²SCAN+rVV10, but was always lower in rev-vdW-DF2: by 4 to 7% for compounds with carbon, and by up to 18% for halides.", "In small crystals, 680 eV (six tested) or finer grids (five) moved the static energies by 0.6% at most. Another 3 Å on the least vacuum and the mesh's least repeat (eleven) moved them by up to 0.3%, or 2% in SbI3. A larger cell for the vibrations moved six crystals' entropies by up to 1.6%, and their lowest optical modes by up to 7%, but in 39 whose first cell had forces of over 0.04 eV/Å it moved the entropy by up to 6%, and in 17 of those a low mode by 10 to 58%. ", "For a random 30 early molecules of over 35 atoms, a longer search of the gas's shapes, from another seed, gained at most 0.6 kJ/mol (0.3% of the static energy). "], "spin": {"net_unpaired_electrons": "0", "about": "The lowest that was found in r²SCAN, for the molecule in its starting shape. It's held in both phases, with the crystal's molecules parallel. The others may differ in a metal's own spin, and so needn't be a ladder of couplings. The monomer's spin was chosen separately.", "others_in_kJ_per_mol_above_it": {"2": 134, "4": 268, "6": 637}}, "sublimation": [{"change": "Mo2O2Cl8, crystal → Mo2O2Cl8, gas", "static_energy_kJ_per_mol": {"rev-vdW-DF2": 115.7, "r²SCAN-D4": 100.0, "r²SCAN+rVV10": 118.3, "PBE0-D4": 109.6, "range": "18.3 kJ/mol, 17% of their mean size"}, "enthalpy_at_298_K_kJ_per_mol": {"rev-vdW-DF2": 110.7, "r²SCAN-D4": 95.0, "r²SCAN+rVV10": 113.3, "PBE0-D4": 104.6, "range": "18.3 kJ/mol, 17% of their mean size"}, "entropy_at_298_K_and_1_bar_J_per_mol_K": 211, "zero_point_change_kJ_per_mol": -2.5}, {"change": "1/2 Mo2O2Cl8, crystal → MoCl4O (the monomer), gas", "static_energy_kJ_per_mol": {"rev-vdW-DF2": 76.1, "r²SCAN-D4": 67.6, "r²SCAN+rVV10": 79.9, "PBE0-D4": 71.7, "range": "12.3 kJ/mol, 17% of their mean size"}, "enthalpy_at_298_K_kJ_per_mol": {"rev-vdW-DF2": 71.2, "r²SCAN-D4": 62.7, "r²SCAN+rVV10": 75.1, "PBE0-D4": 66.8, "range": "12.4 kJ/mol, 18% of their mean size"}, "entropy_at_298_K_and_1_bar_J_per_mol_K": 188, "zero_point_change_kJ_per_mol": -2.4}], "vapour_pressure_over_the_crystal": {"°C": [-25, 25, 75], "log10_Pa": {"r²SCAN-D4": [1.6, 3.8, 5.4], "r²SCAN+rVV10": [-1.0, 1.7, 3.5], "PBE0-D4": [0.7, 3.1, 4.8]}, "K_at_which_it_is_133_Pa_(1_Torr)": {"rev-vdW-DF2": 294, "r²SCAN-D4": 259, "r²SCAN+rVV10": 309, "PBE0-D4": 275, "range": "50 K, 18% of their mean size"}, "share_of_the_molecules_there": {"Mo2O2Cl8": {"rev-vdW-DF2": 1.7e-06, "r²SCAN-D4": 5.2e-06, "r²SCAN+rVV10": 6.1e-06, "PBE0-D4": 1.2e-06}, "MoCl4O (the monomer)": {"rev-vdW-DF2": 1.0, "r²SCAN-D4": 1.0, "r²SCAN+rVV10": 1.0, "PBE0-D4": 1.0}}}, "parts_of_the_first_static_energy_kJ_per_mol": {"parting_the_rigid_molecules_in_rev-vdW-DF2": 116.3, "their_relaxing_in_the_gas_in_rev-vdW-DF2": -0.6, "the_D4_term_of_r²SCAN-D4": 66.9, "the_D4_term_of_PBE0-D4": 134.1}, "in_rev-vdW-DF2": {"mean_bonds_Å": {"measured": {"Mo–O": 1.698, "Mo–Cl": 2.462}, "relaxed_crystal": {"Mo–O": 1.671, "Mo–Cl": 2.441}, "gas": {"Mo–O": 1.668, "Mo–Cl": 2.449}}, "crystal": {"density_g_per_cm3": 2.983, "short_contacts_between_molecules_Å": {"Cl···Cl": 3.42, "Cl···O": 3.25, "O···O": 3.27, "Mo···O": 3.76}, "lowest_optical_modes_at_Γ_cm-1": "46 56 69 71 81 81 89 95 107 110 130 134", "space_group": "P-1", "hall_symbol": "-P 1", "cell_Å_and_degrees": [6.147, 6.915, 7.218, 104.039, 107.562, 90.893], "fractional_sites": "Mo 0.0765 0.2705 0.2222; Cl 0.3652 0.2679 0.5071; Cl 0.3419 0.3132 0.0664; Cl 0.8266 0.1088 0.3284; Cl 0.1883 0.8531 0.1073; O 0.0011 0.5036 0.2749"}, "gas": {"Mo2O2Cl8": {"search": "The learned potential OrbMol-v2 relaxed 8 shaken starts, with any groups turned, and no other isomer tried. DFT relaxed the shape that it has in the crystal's start.", "ligand_atoms_at_bonding_distance": "Mo has 5 Cl and 1 O (×2)", "dipole_D": 0.0, "symmetry_within_0.3_Å": {"symmetry_number": 2}, "lowest_modes_cm-1": "50 53 55 59 69 96 100 114 135 142 145 164", "structure_Å": "Mo 0.856 0.856 1.733; Mo -0.856 -0.856 -1.733; Cl 2.561 -0.384 2.614; Cl 2.309 1.653 0.148; Cl -0.639 -0.583 2.709; Cl -2.561 0.384 -2.614; Cl -2.309 -1.653 -0.148; Cl 0.639 0.583 -2.709; Cl 0.880 -1.426 -0.232; Cl -0.880 1.426 0.232; O 0.766 2.160 2.769; O -0.766 -2.160 -2.769"}, "MoCl4O (the monomer)": {"search": "The learned potential OrbMol-v2 relaxed 32 shaken starts, with its groups turned and its ligands swung about the metal. DFT relaxed the shape that it has in the crystal's start, and the potential's lowest. They ended within 0.3 kJ/mol.", "net_unpaired_electrons": 0, "ligand_atoms_at_bonding_distance": "Mo has 4 Cl and 1 O", "dipole_D": 0.35, "symmetry_within_0.3_Å": {"symmetry_number": 4}, "lowest_modes_cm-1": "37 152 152 170 217 249 249 299 380 395 395 1010", "structure_Å": "Mo 0.081 0.122 0.150; Cl 1.245 0.707 -1.739; Cl -1.654 1.357 -0.704; Cl 1.382 -1.768 0.198; Cl -1.518 -1.119 1.233; O 0.725 1.092 1.345"}}}, "run_times": ["r²SCAN single point on a molecule, to choose its spin, in VASP, 7 runs (6 to 12 atoms): 49 to 395 s each on 16 vCPUs (AMD EPYC).", "rev-vdW-DF2 relaxation of a crystal and its cell in VASP, 4 runs (12 atoms): 122 to 395 s each on 16 vCPUs (AMD EPYC, Intel Xeon).", "rev-vdW-DF2 force constants of a crystal by finite differences in VASP (60 atoms): 2,446 s on 16 vCPUs (AMD EPYC).", "phonons and free energies from the force constants, in Phonopy (12 atoms): 2 s on 4 vCPUs (Intel Xeon).", "single points on a crystal, up to r²SCAN+rVV10, in VASP (12 atoms): 105 s on 16 vCPUs (AMD EPYC).", "single points on a crystal, up to PBE0, in VASP (12 atoms): 609 s on 16 vCPUs (Intel Xeon).", "rev-vdW-DF2 single point on a molecule in its crystal's shape, in VASP (12 atoms): 105 s on 16 vCPUs (AMD EPYC).", "a search of a molecule's shapes, with the learned potential OrbMol-v2, 2 runs (6 to 12 atoms): 18 s each on 8 vCPUs (AMD EPYC).", "rev-vdW-DF2 relaxation of a molecule in VASP, 3 runs (6 to 12 atoms): 281 to 501 s each on 16 vCPUs (AMD EPYC, Intel Xeon).", "rev-vdW-DF2 force constants of a molecule by finite differences in VASP, 2 runs (6 to 12 atoms): 453 to 995 s each on 16 vCPUs (AMD EPYC, Intel Xeon).", "single points on a molecule, up to r²SCAN+rVV10, in VASP, 2 runs (6 to 12 atoms): 238 to 255 s each on 16 vCPUs (AMD EPYC).", "single points on a molecule, up to PBE0, in VASP, 2 runs (6 to 12 atoms): 102 to 137 s each on 16 vCPUs (AMD EPYC)."]}